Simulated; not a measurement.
{"series": "XPS shifts: single H atoms in oxygen vacancies in amorphous In–Zn oxide (In:Zn = 1:1)", "what_changes": "the site", "about": "These values are gathered from the members' own records, and the series may have further members that aren't given here. A pair of members is compared in the methods that have both. The methods disagree on it if two put it in opposite orders, each by more than any stated margin, and it's otherwise too close to tell if one is within that margin. Signs are counted likewise. A percentage is null where the mean size is within the margin. Agreement between methods doesn't show that they're right.", "quantities": [{"quantity": "the change from the perfect film in the mean initial-state shift of the O within 4 Å of the defect at charge −1 (with two electrons trapped on metals), in eV", "methods_and_checks": ["Plane-wave PAW DFT in VASP 6.6.1, with the potentials In_d, Ga_d_GW, Zn, O and H, at 450 eV, in a periodic amorphous cell of about 72 metal atoms, made self-consistent at the one k-point (¼, ¼, ¼). Each run begins with a rough one in PBEsol, which in a charged cell gives a BRMIX warning, as it starts from neutral atoms. Every run is a single point at a structure that r²SCAN relaxed in our DFT code, in a cell that a learned potential had quenched. A defect's structure is a minimum from a search about one site. It needn't be the lowest there, nor its charge the stable one. The cell has one defect for about 100 O, and a uniform background cancels any charge. Its O are matched to the perfect film's by the least movement, which also names any vacant site, and a distance from the defect is from the nearest of that site and its H. r²SCAN and LAK are meta-GGAs, and HSE06 is a screened hybrid. A shift is a core electron's binding energy, as XPS sees it, less its element's mean in the perfect cell. An initial-state shift has no hole, and is that of the depth of r²SCAN's 1s level, for the metals too. A shift with the hole comes from the cost in total energy of taking an electron from one atom's O 1s, In 3d, Ga 2p or Zn 2p shell and out of the cell, while the valence electrons relax, without spin, and the atoms and the other core electrons are held. That cost less the 1s level's depth is set against its mean over eight O, or two atoms of that metal, drawn at random from the perfect cell, and the difference is added to the initial-state shift. A defect's cell is aligned with the perfect one on the levels of the half of the atoms that lie furthest from the defect. The atoms described are any hydroxyl's O, the nearest metal to any H on metal and, where electrons are trapped, the nearby metal or pair of metals whose spheres gain most s electrons in r²SCAN. Beside an H, those must also match the metals that hold the electrons in our DFT code. If that leaves no O or no metal, the most changed one is added, which is that within 4 Å whose 1s level the defect moves most, up or down. In, Ga and Zn count as bonded to O within 2.65, 2.35 and 2.5 Å, and to H within 2.45, 2.2 and 2.25, and H to O within 1.3. An initial-state shift can have the wrong sign beside a defect: in our first 450 or so defects, r²SCAN's hole added 0.4 to 1.0 eV at a hydroxyl, and took 0.3 to 1.0 eV from a metal with trapped electrons, 0.2 ± 0.1 from a hydride's metal and 0.1 ± 0.2 from an O beside a vacancy. Beside a charged defect that was alone, with no free carriers, the shifts would be roughly 0.2 eV higher for each positive charge and lower for each negative one, which can be 100% of them, and that isn't added. The few drawn atoms leave the zero of the shifts with a hole unsure by about 0.04 eV, or 8% of a shift of 0.5 eV. In five defects' cells, a cutoff of 600 eV or four k-points moved r²SCAN's shifts by at most 0.01 eV, or 2% of their mean size. Between gases, such shifts were within about 5% of those of PySCF with all electrons, though each metal had only two or three gases. No larger cell was tried, and no second code has repeated a film. Against hydroxyls' measured O 1s shifts in eight crystalline hydroxides and oxyhydroxides, r²SCAN's were 14% (0.16 eV) off on average, mostly too small, which passes our bar of 25%. LAK's and HSE06's were 12% off. In amorphous InGaZnO₄, ZnGa₂O₄ and ZnAl₂O₄, seven separations of O 1s from a metal's line, less the same in that metal's own oxide, were 92% (0.23 eV) off in r²SCAN, which misses that bar, though the sources themselves scatter by 0.1 to 0.3 eV. The shifts of metal–metal bonds in GaSe and InSe had the right sign and were 33% too small, but are too few for a test. No shift at a vacancy or a hydride was checked."], "members": [{"member": "cell 1, site 74", "note": "Its form is shallow in r²SCAN, and may ionise in a larger cell. Its form is of a sort that in HSE06 is almost never as stable as charge +1, except in Ga-rich films with no In. Its form relaxes to another structure in HSE06.", "r²SCAN": 0.01}, {"member": "cell 1, site 87", "note": "Its form is shallow in r²SCAN, and may ionise in a larger cell. Its form lies over another that a wider search found at its site. Its form is of a sort that in HSE06 is almost never as stable as charge +1, except in Ga-rich films with no In.", "r²SCAN": -0.1}, {"member": "cell 1, site 97", "note": "Its form is shallow in r²SCAN, and may ionise in a larger cell. Its form lies over another that a wider search found at its site. Its form is of a sort that in HSE06 is almost never as stable as charge +1, except in Ga-rich films with no In. Its form relaxes to another structure in HSE06.", "r²SCAN": -0.04}, {"member": "cell 2, site 93", "note": "Its form is shallow in r²SCAN, and may ionise in a larger cell. Its form is of a sort that in HSE06 is almost never as stable as charge +1, except in Ga-rich films with no In.", "r²SCAN": 0.01}, {"member": "cell 3, site 139", "note": "Its form is shallow in r²SCAN, and may ionise in a larger cell. Its form lies over another that a wider search found at its site. Its form is of a sort that in HSE06 is almost never as stable as charge +1, except in Ga-rich films with no In.", "r²SCAN": -0.12}, {"member": "cell 3, site 90", "note": "Its form is shallow in r²SCAN, and may ionise in a larger cell. Its form is of a sort that in HSE06 is almost never as stable as charge +1, except in Ga-rich films with no In.", "r²SCAN": 0.08}, {"member": "cell 4, site 109", "note": "Its form is shallow in r²SCAN, and may ionise in a larger cell. Its form is of a sort that in HSE06 is almost never as stable as charge +1, except in Ga-rich films with no In.", "r²SCAN": -0.17}, {"member": "cell 5, site 105", "note": "Its form is shallow in r²SCAN, and may ionise in a larger cell. Its form is of a sort that in HSE06 is almost never as stable as charge +1, except in Ga-rich films with no In.", "r²SCAN": -0.09}, {"member": "cell 5, site 127", "note": "Its form is shallow in r²SCAN, and may ionise in a larger cell. Its form is of a sort that in HSE06 is almost never as stable as charge +1, except in Ga-rich films with no In.", "r²SCAN": -0.03}, {"member": "cell 6, site 132", "note": "Its form is shallow in r²SCAN, and may ionise in a larger cell. Its form lies over another that a wider search found at its site. Its form is of a sort that in HSE06 is almost never as stable as charge +1, except in Ga-rich films with no In.", "r²SCAN": 0.1}, {"member": "cell 6, site 132, from a later search", "note": "Its form is shallow in r²SCAN, and may ionise in a larger cell. Its form is of a sort that in HSE06 is almost never as stable as charge +1, except in Ga-rich films with no In.", "r²SCAN": -0.07}, {"member": "cell 6, site 148", "note": "Its form is of a sort that in HSE06 is almost never as stable as charge +1, except in Ga-rich films with no In.", "r²SCAN": -0.04}, {"member": "cell 6, site 82", "note": "Its form is shallow in r²SCAN, and may ionise in a larger cell. Its form is of a sort that in HSE06 is almost never as stable as charge +1, except in Ga-rich films with no In.", "r²SCAN": -0.11}, {"member": "cell 7, site 131", "note": "Its form is shallow in r²SCAN, and may ionise in a larger cell. Its form lies over another that a wider search found at its site. Its form is of a sort that in HSE06 is almost never as stable as charge +1, except in Ga-rich films with no In.", "r²SCAN": -0.01}, {"member": "cell 7, site 131, from a later search", "note": "Its form is shallow in r²SCAN, and may ionise in a larger cell. Its form lies over another that a wider search found at its site. Its form is of a sort that in HSE06 is almost never as stable as charge +1, except in Ga-rich films with no In.", "r²SCAN": -0.11}, {"member": "cell 7, site 147", "note": "Its form is shallow in r²SCAN, and may ionise in a larger cell. Its form lies over another that a wider search found at its site. Its form is of a sort that in HSE06 is almost never as stable as charge +1, except in Ga-rich films with no In.", "r²SCAN": 0.04}, {"member": "cell 7, site 151", "note": "Its form is shallow in r²SCAN, and may ionise in a larger cell. Its form lies over another that a wider search found at its site. Its form is of a sort that in HSE06 is almost never as stable as charge +1, except in Ga-rich films with no In.", "r²SCAN": 0.03}, {"member": "cell 7, site 151, from a later search", "note": "Its form is shallow in r²SCAN, and may ionise in a larger cell. Its form is of a sort that in HSE06 is almost never as stable as charge +1, except in Ga-rich films with no In.", "r²SCAN": -0.11}]}, {"quantity": "the change from the perfect film in the number of the cell's O with an initial-state shift of over +0.8 eV at charge −1 (with two electrons trapped on metals)", "methods_and_checks": ["Plane-wave PAW DFT in VASP 6.6.1, with the potentials In_d, Ga_d_GW, Zn, O and H, at 450 eV, in a periodic amorphous cell of about 72 metal atoms, made self-consistent at the one k-point (¼, ¼, ¼). Each run begins with a rough one in PBEsol, which in a charged cell gives a BRMIX warning, as it starts from neutral atoms. Every run is a single point at a structure that r²SCAN relaxed in our DFT code, in a cell that a learned potential had quenched. A defect's structure is a minimum from a search about one site. It needn't be the lowest there, nor its charge the stable one. The cell has one defect for about 100 O, and a uniform background cancels any charge. Its O are matched to the perfect film's by the least movement, which also names any vacant site, and a distance from the defect is from the nearest of that site and its H. r²SCAN and LAK are meta-GGAs, and HSE06 is a screened hybrid. A shift is a core electron's binding energy, as XPS sees it, less its element's mean in the perfect cell. An initial-state shift has no hole, and is that of the depth of r²SCAN's 1s level, for the metals too. A shift with the hole comes from the cost in total energy of taking an electron from one atom's O 1s, In 3d, Ga 2p or Zn 2p shell and out of the cell, while the valence electrons relax, without spin, and the atoms and the other core electrons are held. That cost less the 1s level's depth is set against its mean over eight O, or two atoms of that metal, drawn at random from the perfect cell, and the difference is added to the initial-state shift. A defect's cell is aligned with the perfect one on the levels of the half of the atoms that lie furthest from the defect. The atoms described are any hydroxyl's O, the nearest metal to any H on metal and, where electrons are trapped, the nearby metal or pair of metals whose spheres gain most s electrons in r²SCAN. Beside an H, those must also match the metals that hold the electrons in our DFT code. If that leaves no O or no metal, the most changed one is added, which is that within 4 Å whose 1s level the defect moves most, up or down. In, Ga and Zn count as bonded to O within 2.65, 2.35 and 2.5 Å, and to H within 2.45, 2.2 and 2.25, and H to O within 1.3. An initial-state shift can have the wrong sign beside a defect: in our first 450 or so defects, r²SCAN's hole added 0.4 to 1.0 eV at a hydroxyl, and took 0.3 to 1.0 eV from a metal with trapped electrons, 0.2 ± 0.1 from a hydride's metal and 0.1 ± 0.2 from an O beside a vacancy. Beside a charged defect that was alone, with no free carriers, the shifts would be roughly 0.2 eV higher for each positive charge and lower for each negative one, which can be 100% of them, and that isn't added. The few drawn atoms leave the zero of the shifts with a hole unsure by about 0.04 eV, or 8% of a shift of 0.5 eV. In five defects' cells, a cutoff of 600 eV or four k-points moved r²SCAN's shifts by at most 0.01 eV, or 2% of their mean size. Between gases, such shifts were within about 5% of those of PySCF with all electrons, though each metal had only two or three gases. No larger cell was tried, and no second code has repeated a film. Against hydroxyls' measured O 1s shifts in eight crystalline hydroxides and oxyhydroxides, r²SCAN's were 14% (0.16 eV) off on average, mostly too small, which passes our bar of 25%. LAK's and HSE06's were 12% off. In amorphous InGaZnO₄, ZnGa₂O₄ and ZnAl₂O₄, seven separations of O 1s from a metal's line, less the same in that metal's own oxide, were 92% (0.23 eV) off in r²SCAN, which misses that bar, though the sources themselves scatter by 0.1 to 0.3 eV. The shifts of metal–metal bonds in GaSe and InSe had the right sign and were 33% too small, but are too few for a test. No shift at a vacancy or a hydride was checked."], "members": [{"member": "cell 1, site 74", "note": "Its form is shallow in r²SCAN, and may ionise in a larger cell. Its form is of a sort that in HSE06 is almost never as stable as charge +1, except in Ga-rich films with no In. Its form relaxes to another structure in HSE06.", "r²SCAN": 0.0}, {"member": "cell 1, site 87", "note": "Its form is shallow in r²SCAN, and may ionise in a larger cell. Its form lies over another that a wider search found at its site. Its form is of a sort that in HSE06 is almost never as stable as charge +1, except in Ga-rich films with no In.", "r²SCAN": 0.0}, {"member": "cell 1, site 97", "note": "Its form is shallow in r²SCAN, and may ionise in a larger cell. Its form lies over another that a wider search found at its site. Its form is of a sort that in HSE06 is almost never as stable as charge +1, except in Ga-rich films with no In. Its form relaxes to another structure in HSE06.", "r²SCAN": 0.0}, {"member": "cell 2, site 93", "note": "Its form is shallow in r²SCAN, and may ionise in a larger cell. Its form is of a sort that in HSE06 is almost never as stable as charge +1, except in Ga-rich films with no In.", "r²SCAN": 0.0}, {"member": "cell 3, site 139", "note": "Its form is shallow in r²SCAN, and may ionise in a larger cell. Its form lies over another that a wider search found at its site. Its form is of a sort that in HSE06 is almost never as stable as charge +1, except in Ga-rich films with no In.", "r²SCAN": 1.0}, {"member": "cell 3, site 90", "note": "Its form is shallow in r²SCAN, and may ionise in a larger cell. Its form is of a sort that in HSE06 is almost never as stable as charge +1, except in Ga-rich films with no In.", "r²SCAN": -1.0}, {"member": "cell 4, site 109", "note": "Its form is shallow in r²SCAN, and may ionise in a larger cell. Its form is of a sort that in HSE06 is almost never as stable as charge +1, except in Ga-rich films with no In.", "r²SCAN": 0.0}, {"member": "cell 5, site 105", "note": "Its form is shallow in r²SCAN, and may ionise in a larger cell. Its form is of a sort that in HSE06 is almost never as stable as charge +1, except in Ga-rich films with no In.", "r²SCAN": 0.0}, {"member": "cell 5, site 127", "note": "Its form is shallow in r²SCAN, and may ionise in a larger cell. Its form is of a sort that in HSE06 is almost never as stable as charge +1, except in Ga-rich films with no In.", "r²SCAN": 0.0}, {"member": "cell 6, site 132", "note": "Its form is shallow in r²SCAN, and may ionise in a larger cell. Its form lies over another that a wider search found at its site. Its form is of a sort that in HSE06 is almost never as stable as charge +1, except in Ga-rich films with no In.", "r²SCAN": 0.0}, {"member": "cell 6, site 132, from a later search", "note": "Its form is shallow in r²SCAN, and may ionise in a larger cell. Its form is of a sort that in HSE06 is almost never as stable as charge +1, except in Ga-rich films with no In.", "r²SCAN": 0.0}, {"member": "cell 6, site 148", "note": "Its form is of a sort that in HSE06 is almost never as stable as charge +1, except in Ga-rich films with no In.", "r²SCAN": 0.0}, {"member": "cell 6, site 82", "note": "Its form is shallow in r²SCAN, and may ionise in a larger cell. Its form is of a sort that in HSE06 is almost never as stable as charge +1, except in Ga-rich films with no In.", "r²SCAN": 0.0}, {"member": "cell 7, site 131", "note": "Its form is shallow in r²SCAN, and may ionise in a larger cell. Its form lies over another that a wider search found at its site. Its form is of a sort that in HSE06 is almost never as stable as charge +1, except in Ga-rich films with no In.", "r²SCAN": 0.0}, {"member": "cell 7, site 131, from a later search", "note": "Its form is shallow in r²SCAN, and may ionise in a larger cell. Its form lies over another that a wider search found at its site. Its form is of a sort that in HSE06 is almost never as stable as charge +1, except in Ga-rich films with no In.", "r²SCAN": 0.0}, {"member": "cell 7, site 147", "note": "Its form is shallow in r²SCAN, and may ionise in a larger cell. Its form lies over another that a wider search found at its site. Its form is of a sort that in HSE06 is almost never as stable as charge +1, except in Ga-rich films with no In.", "r²SCAN": 0.0}, {"member": "cell 7, site 151", "note": "Its form is shallow in r²SCAN, and may ionise in a larger cell. Its form lies over another that a wider search found at its site. Its form is of a sort that in HSE06 is almost never as stable as charge +1, except in Ga-rich films with no In.", "r²SCAN": 0.0}, {"member": "cell 7, site 151, from a later search", "note": "Its form is shallow in r²SCAN, and may ionise in a larger cell. Its form is of a sort that in HSE06 is almost never as stable as charge +1, except in Ga-rich films with no In.", "r²SCAN": 0.0}]}, {"quantity": "the change from the perfect film in the mean initial-state shift of the O within 4 Å of the defect at charge +1, in eV", "methods_and_checks": ["Plane-wave PAW DFT in VASP 6.6.1, with the potentials In_d, Ga_d_GW, Zn, O and H, at 450 eV, in a periodic amorphous cell of about 72 metal atoms, made self-consistent at the one k-point (¼, ¼, ¼). Each run begins with a rough one in PBEsol, which in a charged cell gives a BRMIX warning, as it starts from neutral atoms. Every run is a single point at a structure that r²SCAN relaxed in our DFT code, in a cell that a learned potential had quenched. A defect's structure is a minimum from a search about one site. It needn't be the lowest there, nor its charge the stable one. The cell has one defect for about 100 O, and a uniform background cancels any charge. Its O are matched to the perfect film's by the least movement, which also names any vacant site, and a distance from the defect is from the nearest of that site and its H. r²SCAN and LAK are meta-GGAs, and HSE06 is a screened hybrid. A shift is a core electron's binding energy, as XPS sees it, less its element's mean in the perfect cell. An initial-state shift has no hole, and is that of the depth of r²SCAN's 1s level, for the metals too. A shift with the hole comes from the cost in total energy of taking an electron from one atom's O 1s, In 3d, Ga 2p or Zn 2p shell and out of the cell, while the valence electrons relax, without spin, and the atoms and the other core electrons are held. That cost less the 1s level's depth is set against its mean over eight O, or two atoms of that metal, drawn at random from the perfect cell, and the difference is added to the initial-state shift. A defect's cell is aligned with the perfect one on the levels of the half of the atoms that lie furthest from the defect. The atoms described are any hydroxyl's O, the nearest metal to any H on metal and, where electrons are trapped, the nearby metal or pair of metals whose spheres gain most s electrons in r²SCAN. Beside an H, those must also match the metals that hold the electrons in our DFT code. If that leaves no O or no metal, the most changed one is added, which is that within 4 Å whose 1s level the defect moves most, up or down. In, Ga and Zn count as bonded to O within 2.65, 2.35 and 2.5 Å, and to H within 2.45, 2.2 and 2.25, and H to O within 1.3. An initial-state shift can have the wrong sign beside a defect: in our first 450 or so defects, r²SCAN's hole added 0.4 to 1.0 eV at a hydroxyl, and took 0.3 to 1.0 eV from a metal with trapped electrons, 0.2 ± 0.1 from a hydride's metal and 0.1 ± 0.2 from an O beside a vacancy. Beside a charged defect that was alone, with no free carriers, the shifts would be roughly 0.2 eV higher for each positive charge and lower for each negative one, which can be 100% of them, and that isn't added. The few drawn atoms leave the zero of the shifts with a hole unsure by about 0.04 eV, or 8% of a shift of 0.5 eV. In five defects' cells, a cutoff of 600 eV or four k-points moved r²SCAN's shifts by at most 0.01 eV, or 2% of their mean size. Between gases, such shifts were within about 5% of those of PySCF with all electrons, though each metal had only two or three gases. No larger cell was tried, and no second code has repeated a film. Against hydroxyls' measured O 1s shifts in eight crystalline hydroxides and oxyhydroxides, r²SCAN's were 14% (0.16 eV) off on average, mostly too small, which passes our bar of 25%. LAK's and HSE06's were 12% off. In amorphous InGaZnO₄, ZnGa₂O₄ and ZnAl₂O₄, seven separations of O 1s from a metal's line, less the same in that metal's own oxide, were 92% (0.23 eV) off in r²SCAN, which misses that bar, though the sources themselves scatter by 0.1 to 0.3 eV. The shifts of metal–metal bonds in GaSe and InSe had the right sign and were 33% too small, but are too few for a test. No shift at a vacancy or a hydride was checked."], "members": [{"member": "cell 1, site 74", "r²SCAN": 0.12}, {"member": "cell 1, site 87", "r²SCAN": 0.19}, {"member": "cell 1, site 97", "r²SCAN": -0.04}, {"member": "cell 2, site 135", "r²SCAN": 0.11}, {"member": "cell 2, site 75", "r²SCAN": 0.14}, {"member": "cell 2, site 93", "r²SCAN": 0.1}, {"member": "cell 3, site 123"}, {"member": "cell 3, site 139", "r²SCAN": 0.14}, {"member": "cell 3, site 90", "r²SCAN": 0.05}, {"member": "cell 4, site 109", "note": "Its form leaves a lasting rearrangement of the film.", "r²SCAN": -0.03}, {"member": "cell 4, site 126", "note": "Its form lies over another that a wider search found at its site."}, {"member": "cell 4, site 161", "note": "Its form leaves a lasting rearrangement of the film.", "r²SCAN": 0.0}, {"member": "cell 5, site 105", "note": "Its form relaxes to another structure in HSE06.", "r²SCAN": 0.16}, {"member": "cell 5, site 127", "r²SCAN": 0.06}, {"member": "cell 5, site 97", "r²SCAN": -0.01}, {"member": "cell 6, site 132", "note": "Its form leaves a lasting rearrangement of the film.", "r²SCAN": 0.12}, {"member": "cell 6, site 148", "r²SCAN": 0.11}, {"member": "cell 6, site 82", "note": "Its form leaves a lasting rearrangement of the film.", "r²SCAN": -0.03}, {"member": "cell 7, site 131", "r²SCAN": 0.06}, {"member": "cell 7, site 147", "r²SCAN": 0.18}, {"member": "cell 7, site 151", "note": "Its form leaves a lasting rearrangement of the film.", "r²SCAN": 0.11}]}, {"quantity": "the change from the perfect film in the number of the cell's O with an initial-state shift of over +0.8 eV at charge +1", "methods_and_checks": ["Plane-wave PAW DFT in VASP 6.6.1, with the potentials In_d, Ga_d_GW, Zn, O and H, at 450 eV, in a periodic amorphous cell of about 72 metal atoms, made self-consistent at the one k-point (¼, ¼, ¼). Each run begins with a rough one in PBEsol, which in a charged cell gives a BRMIX warning, as it starts from neutral atoms. Every run is a single point at a structure that r²SCAN relaxed in our DFT code, in a cell that a learned potential had quenched. A defect's structure is a minimum from a search about one site. It needn't be the lowest there, nor its charge the stable one. The cell has one defect for about 100 O, and a uniform background cancels any charge. Its O are matched to the perfect film's by the least movement, which also names any vacant site, and a distance from the defect is from the nearest of that site and its H. r²SCAN and LAK are meta-GGAs, and HSE06 is a screened hybrid. A shift is a core electron's binding energy, as XPS sees it, less its element's mean in the perfect cell. An initial-state shift has no hole, and is that of the depth of r²SCAN's 1s level, for the metals too. A shift with the hole comes from the cost in total energy of taking an electron from one atom's O 1s, In 3d, Ga 2p or Zn 2p shell and out of the cell, while the valence electrons relax, without spin, and the atoms and the other core electrons are held. That cost less the 1s level's depth is set against its mean over eight O, or two atoms of that metal, drawn at random from the perfect cell, and the difference is added to the initial-state shift. A defect's cell is aligned with the perfect one on the levels of the half of the atoms that lie furthest from the defect. The atoms described are any hydroxyl's O, the nearest metal to any H on metal and, where electrons are trapped, the nearby metal or pair of metals whose spheres gain most s electrons in r²SCAN. Beside an H, those must also match the metals that hold the electrons in our DFT code. If that leaves no O or no metal, the most changed one is added, which is that within 4 Å whose 1s level the defect moves most, up or down. In, Ga and Zn count as bonded to O within 2.65, 2.35 and 2.5 Å, and to H within 2.45, 2.2 and 2.25, and H to O within 1.3. An initial-state shift can have the wrong sign beside a defect: in our first 450 or so defects, r²SCAN's hole added 0.4 to 1.0 eV at a hydroxyl, and took 0.3 to 1.0 eV from a metal with trapped electrons, 0.2 ± 0.1 from a hydride's metal and 0.1 ± 0.2 from an O beside a vacancy. Beside a charged defect that was alone, with no free carriers, the shifts would be roughly 0.2 eV higher for each positive charge and lower for each negative one, which can be 100% of them, and that isn't added. The few drawn atoms leave the zero of the shifts with a hole unsure by about 0.04 eV, or 8% of a shift of 0.5 eV. In five defects' cells, a cutoff of 600 eV or four k-points moved r²SCAN's shifts by at most 0.01 eV, or 2% of their mean size. Between gases, such shifts were within about 5% of those of PySCF with all electrons, though each metal had only two or three gases. No larger cell was tried, and no second code has repeated a film. Against hydroxyls' measured O 1s shifts in eight crystalline hydroxides and oxyhydroxides, r²SCAN's were 14% (0.16 eV) off on average, mostly too small, which passes our bar of 25%. LAK's and HSE06's were 12% off. In amorphous InGaZnO₄, ZnGa₂O₄ and ZnAl₂O₄, seven separations of O 1s from a metal's line, less the same in that metal's own oxide, were 92% (0.23 eV) off in r²SCAN, which misses that bar, though the sources themselves scatter by 0.1 to 0.3 eV. The shifts of metal–metal bonds in GaSe and InSe had the right sign and were 33% too small, but are too few for a test. No shift at a vacancy or a hydride was checked."], "members": [{"member": "cell 1, site 74", "r²SCAN": 0.0}, {"member": "cell 1, site 87", "r²SCAN": 0.0}, {"member": "cell 1, site 97", "r²SCAN": 0.0}, {"member": "cell 2, site 135", "r²SCAN": 0.0}, {"member": "cell 2, site 75", "r²SCAN": 0.0}, {"member": "cell 2, site 93", "r²SCAN": 0.0}, {"member": "cell 3, site 123", "r²SCAN": -1.0}, {"member": "cell 3, site 139", "r²SCAN": 0.0}, {"member": "cell 3, site 90", "r²SCAN": 0.0}, {"member": "cell 4, site 109", "note": "Its form leaves a lasting rearrangement of the film.", "r²SCAN": 0.0}, {"member": "cell 4, site 126", "note": "Its form lies over another that a wider search found at its site.", "r²SCAN": 0.0}, {"member": "cell 4, site 161", "note": "Its form leaves a lasting rearrangement of the film.", "r²SCAN": 1.0}, {"member": "cell 5, site 105", "note": "Its form relaxes to another structure in HSE06.", "r²SCAN": 0.0}, {"member": "cell 5, site 127", "r²SCAN": 0.0}, {"member": "cell 5, site 97", "r²SCAN": 0.0}, {"member": "cell 6, site 132", "note": "Its form leaves a lasting rearrangement of the film.", "r²SCAN": 0.0}, {"member": "cell 6, site 148", "r²SCAN": 0.0}, {"member": "cell 6, site 82", "note": "Its form leaves a lasting rearrangement of the film.", "r²SCAN": 0.0}, {"member": "cell 7, site 131", "r²SCAN": 0.0}, {"member": "cell 7, site 147", "r²SCAN": 1.0}, {"member": "cell 7, site 151", "note": "Its form leaves a lasting rearrangement of the film.", "r²SCAN": 0.0}]}, {"quantity": "the In 3d shift of the nearest metal to an H on metal at charge −1 (with two electrons trapped on metals), with the hole, in eV", "methods_and_checks": ["Plane-wave PAW DFT in VASP 6.6.1, with the potentials In_d, Ga_d_GW, Zn, O and H, at 450 eV, in a periodic amorphous cell of about 72 metal atoms, made self-consistent at the one k-point (¼, ¼, ¼). Each run begins with a rough one in PBEsol, which in a charged cell gives a BRMIX warning, as it starts from neutral atoms. Every run is a single point at a structure that r²SCAN relaxed in our DFT code, in a cell that a learned potential had quenched. A defect's structure is a minimum from a search about one site. It needn't be the lowest there, nor its charge the stable one. The cell has one defect for about 100 O, and a uniform background cancels any charge. Its O are matched to the perfect film's by the least movement, which also names any vacant site, and a distance from the defect is from the nearest of that site and its H. r²SCAN and LAK are meta-GGAs, and HSE06 is a screened hybrid. A shift is a core electron's binding energy, as XPS sees it, less its element's mean in the perfect cell. An initial-state shift has no hole, and is that of the depth of r²SCAN's 1s level, for the metals too. A shift with the hole comes from the cost in total energy of taking an electron from one atom's O 1s, In 3d, Ga 2p or Zn 2p shell and out of the cell, while the valence electrons relax, without spin, and the atoms and the other core electrons are held. That cost less the 1s level's depth is set against its mean over eight O, or two atoms of that metal, drawn at random from the perfect cell, and the difference is added to the initial-state shift. A defect's cell is aligned with the perfect one on the levels of the half of the atoms that lie furthest from the defect. The atoms described are any hydroxyl's O, the nearest metal to any H on metal and, where electrons are trapped, the nearby metal or pair of metals whose spheres gain most s electrons in r²SCAN. Beside an H, those must also match the metals that hold the electrons in our DFT code. If that leaves no O or no metal, the most changed one is added, which is that within 4 Å whose 1s level the defect moves most, up or down. In, Ga and Zn count as bonded to O within 2.65, 2.35 and 2.5 Å, and to H within 2.45, 2.2 and 2.25, and H to O within 1.3. An initial-state shift can have the wrong sign beside a defect: in our first 450 or so defects, r²SCAN's hole added 0.4 to 1.0 eV at a hydroxyl, and took 0.3 to 1.0 eV from a metal with trapped electrons, 0.2 ± 0.1 from a hydride's metal and 0.1 ± 0.2 from an O beside a vacancy. Beside a charged defect that was alone, with no free carriers, the shifts would be roughly 0.2 eV higher for each positive charge and lower for each negative one, which can be 100% of them, and that isn't added. The few drawn atoms leave the zero of the shifts with a hole unsure by about 0.04 eV, or 8% of a shift of 0.5 eV. In five defects' cells, a cutoff of 600 eV or four k-points moved r²SCAN's shifts by at most 0.01 eV, or 2% of their mean size. Between gases, such shifts were within about 5% of those of PySCF with all electrons, though each metal had only two or three gases. No larger cell was tried, and no second code has repeated a film. Against hydroxyls' measured O 1s shifts in eight crystalline hydroxides and oxyhydroxides, r²SCAN's were 14% (0.16 eV) off on average, mostly too small, which passes our bar of 25%. LAK's and HSE06's were 12% off. In amorphous InGaZnO₄, ZnGa₂O₄ and ZnAl₂O₄, seven separations of O 1s from a metal's line, less the same in that metal's own oxide, were 92% (0.23 eV) off in r²SCAN, which misses that bar, though the sources themselves scatter by 0.1 to 0.3 eV. The shifts of metal–metal bonds in GaSe and InSe had the right sign and were 33% too small, but are too few for a test. No shift at a vacancy or a hydride was checked."], "members": [{"member": "cell 1, site 74, In 10 (4 O and 1 H)", "note": "Its form is shallow in r²SCAN, and may ionise in a larger cell. Its form is of a sort that in HSE06 is almost never as stable as charge +1, except in Ga-rich films with no In. Its form relaxes to another structure in HSE06.", "r²SCAN": 0.52, "LAK": 0.51, "HSE06": 0.53}, {"member": "cell 4, site 109, In 20 (4 O and 1 H)", "note": "Its form is shallow in r²SCAN, and may ionise in a larger cell. Its form is of a sort that in HSE06 is almost never as stable as charge +1, except in Ga-rich films with no In.", "r²SCAN": -0.28, "LAK": -0.29}, {"member": "cell 6, site 132, In 31 (5 O and 1 H)", "note": "Its form is shallow in r²SCAN, and may ionise in a larger cell. Its form lies over another that a wider search found at its site. Its form is of a sort that in HSE06 is almost never as stable as charge +1, except in Ga-rich films with no In.", "r²SCAN": -0.04, "LAK": -0.04, "HSE06": -0.05}, {"member": "cell 6, site 82, In 1 (5 O and 1 H)", "note": "Its form is shallow in r²SCAN, and may ionise in a larger cell. Its form is of a sort that in HSE06 is almost never as stable as charge +1, except in Ga-rich films with no In.", "r²SCAN": -0.08, "LAK": -0.07, "HSE06": -0.1}, {"member": "cell 7, site 131, In 28 (5 O and 1 H)", "note": "Its form is shallow in r²SCAN, and may ionise in a larger cell. Its form lies over another that a wider search found at its site. Its form is of a sort that in HSE06 is almost never as stable as charge +1, except in Ga-rich films with no In.", "r²SCAN": -0.08, "LAK": -0.07, "HSE06": -0.1}]}, {"quantity": "the In 3d shift of the nearest metal to an H on metal at charge +1, with the hole, in eV", "methods_and_checks": ["Plane-wave PAW DFT in VASP 6.6.1, with the potentials In_d, Ga_d_GW, Zn, O and H, at 450 eV, in a periodic amorphous cell of about 72 metal atoms, made self-consistent at the one k-point (¼, ¼, ¼). Each run begins with a rough one in PBEsol, which in a charged cell gives a BRMIX warning, as it starts from neutral atoms. Every run is a single point at a structure that r²SCAN relaxed in our DFT code, in a cell that a learned potential had quenched. A defect's structure is a minimum from a search about one site. It needn't be the lowest there, nor its charge the stable one. The cell has one defect for about 100 O, and a uniform background cancels any charge. Its O are matched to the perfect film's by the least movement, which also names any vacant site, and a distance from the defect is from the nearest of that site and its H. r²SCAN and LAK are meta-GGAs, and HSE06 is a screened hybrid. A shift is a core electron's binding energy, as XPS sees it, less its element's mean in the perfect cell. An initial-state shift has no hole, and is that of the depth of r²SCAN's 1s level, for the metals too. A shift with the hole comes from the cost in total energy of taking an electron from one atom's O 1s, In 3d, Ga 2p or Zn 2p shell and out of the cell, while the valence electrons relax, without spin, and the atoms and the other core electrons are held. That cost less the 1s level's depth is set against its mean over eight O, or two atoms of that metal, drawn at random from the perfect cell, and the difference is added to the initial-state shift. A defect's cell is aligned with the perfect one on the levels of the half of the atoms that lie furthest from the defect. The atoms described are any hydroxyl's O, the nearest metal to any H on metal and, where electrons are trapped, the nearby metal or pair of metals whose spheres gain most s electrons in r²SCAN. Beside an H, those must also match the metals that hold the electrons in our DFT code. If that leaves no O or no metal, the most changed one is added, which is that within 4 Å whose 1s level the defect moves most, up or down. In, Ga and Zn count as bonded to O within 2.65, 2.35 and 2.5 Å, and to H within 2.45, 2.2 and 2.25, and H to O within 1.3. An initial-state shift can have the wrong sign beside a defect: in our first 450 or so defects, r²SCAN's hole added 0.4 to 1.0 eV at a hydroxyl, and took 0.3 to 1.0 eV from a metal with trapped electrons, 0.2 ± 0.1 from a hydride's metal and 0.1 ± 0.2 from an O beside a vacancy. Beside a charged defect that was alone, with no free carriers, the shifts would be roughly 0.2 eV higher for each positive charge and lower for each negative one, which can be 100% of them, and that isn't added. The few drawn atoms leave the zero of the shifts with a hole unsure by about 0.04 eV, or 8% of a shift of 0.5 eV. In five defects' cells, a cutoff of 600 eV or four k-points moved r²SCAN's shifts by at most 0.01 eV, or 2% of their mean size. Between gases, such shifts were within about 5% of those of PySCF with all electrons, though each metal had only two or three gases. No larger cell was tried, and no second code has repeated a film. Against hydroxyls' measured O 1s shifts in eight crystalline hydroxides and oxyhydroxides, r²SCAN's were 14% (0.16 eV) off on average, mostly too small, which passes our bar of 25%. LAK's and HSE06's were 12% off. In amorphous InGaZnO₄, ZnGa₂O₄ and ZnAl₂O₄, seven separations of O 1s from a metal's line, less the same in that metal's own oxide, were 92% (0.23 eV) off in r²SCAN, which misses that bar, though the sources themselves scatter by 0.1 to 0.3 eV. The shifts of metal–metal bonds in GaSe and InSe had the right sign and were 33% too small, but are too few for a test. No shift at a vacancy or a hydride was checked."], "members": [{"member": "cell 1, site 74, In 10 (4 O and 1 H)", "r²SCAN": 0.64, "LAK": 0.65, "HSE06": 0.65}, {"member": "cell 1, site 87, In 25 (4 O and 1 H)", "r²SCAN": 0.34, "LAK": 0.33, "HSE06": 0.37}, {"member": "cell 1, site 97, In 21 (4 O and 1 H)", "r²SCAN": 0.02, "LAK": -0.01, "HSE06": -0.01}, {"member": "cell 2, site 135, In 6 (4 O and 1 H)", "r²SCAN": 0.17, "LAK": 0.16, "HSE06": 0.19}, {"member": "cell 4, site 109, In 20 (5 O and 1 H)", "note": "Its form leaves a lasting rearrangement of the film.", "r²SCAN": -0.1, "LAK": -0.1, "HSE06": -0.16}, {"note": "Its form lies over another that a wider search found at its site.", "r²SCAN": -0.03, "LAK": -0.02, "HSE06": -0.06}, {"member": "cell 6, site 82, In 1 (5 O and 1 H)", "note": "Its form leaves a lasting rearrangement of the film.", "r²SCAN": -0.12, "LAK": -0.12, "HSE06": -0.12}], "agreement": {"margin": 0.05, "all methods": {"on_each_member's_sign": {"agree": 5, "disagree": 0, "too_close_to_tell": 2}, "on_each_pair's_order": {"agree": 19, "disagree": 0, "too_close_to_tell": 2}}, "LAK against r²SCAN": {"on_each_member's_sign": {"agree": 5, "disagree": 0, "too_close_to_tell": 2}, "on_each_pair's_order": {"agree": 19, "disagree": 0, "too_close_to_tell": 2}, "mean_difference": -0.00429, "mean_absolute_difference_as_percent_of_the_mean_size": 4.9, "mean_absolute_difference_in_changes_between_members_as_percent_of_their_mean_size": 5.1}, "HSE06 against r²SCAN": {"on_each_member's_sign": {"agree": 5, "disagree": 0, "too_close_to_tell": 2}, "on_each_pair's_order": {"agree": 19, "disagree": 0, "too_close_to_tell": 2}, "mean_difference": -0.00857, "mean_absolute_difference_as_percent_of_the_mean_size": 12.7, "mean_absolute_difference_in_changes_between_members_as_percent_of_their_mean_size": 12.2}}}, {"quantity": "the In 3d shift of a metal with a share of the trapped electrons at charge −1 (with two electrons trapped on metals), with the hole, in eV", "methods_and_checks": ["Plane-wave PAW DFT in VASP 6.6.1, with the potentials In_d, Ga_d_GW, Zn, O and H, at 450 eV, in a periodic amorphous cell of about 72 metal atoms, made self-consistent at the one k-point (¼, ¼, ¼). Each run begins with a rough one in PBEsol, which in a charged cell gives a BRMIX warning, as it starts from neutral atoms. Every run is a single point at a structure that r²SCAN relaxed in our DFT code, in a cell that a learned potential had quenched. A defect's structure is a minimum from a search about one site. It needn't be the lowest there, nor its charge the stable one. The cell has one defect for about 100 O, and a uniform background cancels any charge. Its O are matched to the perfect film's by the least movement, which also names any vacant site, and a distance from the defect is from the nearest of that site and its H. r²SCAN and LAK are meta-GGAs, and HSE06 is a screened hybrid. A shift is a core electron's binding energy, as XPS sees it, less its element's mean in the perfect cell. An initial-state shift has no hole, and is that of the depth of r²SCAN's 1s level, for the metals too. A shift with the hole comes from the cost in total energy of taking an electron from one atom's O 1s, In 3d, Ga 2p or Zn 2p shell and out of the cell, while the valence electrons relax, without spin, and the atoms and the other core electrons are held. That cost less the 1s level's depth is set against its mean over eight O, or two atoms of that metal, drawn at random from the perfect cell, and the difference is added to the initial-state shift. A defect's cell is aligned with the perfect one on the levels of the half of the atoms that lie furthest from the defect. The atoms described are any hydroxyl's O, the nearest metal to any H on metal and, where electrons are trapped, the nearby metal or pair of metals whose spheres gain most s electrons in r²SCAN. Beside an H, those must also match the metals that hold the electrons in our DFT code. If that leaves no O or no metal, the most changed one is added, which is that within 4 Å whose 1s level the defect moves most, up or down. In, Ga and Zn count as bonded to O within 2.65, 2.35 and 2.5 Å, and to H within 2.45, 2.2 and 2.25, and H to O within 1.3. An initial-state shift can have the wrong sign beside a defect: in our first 450 or so defects, r²SCAN's hole added 0.4 to 1.0 eV at a hydroxyl, and took 0.3 to 1.0 eV from a metal with trapped electrons, 0.2 ± 0.1 from a hydride's metal and 0.1 ± 0.2 from an O beside a vacancy. Beside a charged defect that was alone, with no free carriers, the shifts would be roughly 0.2 eV higher for each positive charge and lower for each negative one, which can be 100% of them, and that isn't added. The few drawn atoms leave the zero of the shifts with a hole unsure by about 0.04 eV, or 8% of a shift of 0.5 eV. In five defects' cells, a cutoff of 600 eV or four k-points moved r²SCAN's shifts by at most 0.01 eV, or 2% of their mean size. Between gases, such shifts were within about 5% of those of PySCF with all electrons, though each metal had only two or three gases. No larger cell was tried, and no second code has repeated a film. Against hydroxyls' measured O 1s shifts in eight crystalline hydroxides and oxyhydroxides, r²SCAN's were 14% (0.16 eV) off on average, mostly too small, which passes our bar of 25%. LAK's and HSE06's were 12% off. In amorphous InGaZnO₄, ZnGa₂O₄ and ZnAl₂O₄, seven separations of O 1s from a metal's line, less the same in that metal's own oxide, were 92% (0.23 eV) off in r²SCAN, which misses that bar, though the sources themselves scatter by 0.1 to 0.3 eV. The shifts of metal–metal bonds in GaSe and InSe had the right sign and were 33% too small, but are too few for a test. No shift at a vacancy or a hydride was checked."], "members": [{"member": "cell 1, site 74, In 29 (3 O)", "note": "Its form is shallow in r²SCAN, and may ionise in a larger cell. Its form is of a sort that in HSE06 is almost never as stable as charge +1, except in Ga-rich films with no In. Its form relaxes to another structure in HSE06.", "r²SCAN": -0.55, "LAK": -0.59, "HSE06": -0.63}, {"member": "cell 1, site 87, In 25 (4 O)", "note": "Its form is shallow in r²SCAN, and may ionise in a larger cell. Its form lies over another that a wider search found at its site. Its form is of a sort that in HSE06 is almost never as stable as charge +1, except in Ga-rich films with no In.", "r²SCAN": -0.43, "LAK": -0.44, "HSE06": -0.47}, {"member": "cell 1, site 97, In 21 (4 O)", "note": "Its form is shallow in r²SCAN, and may ionise in a larger cell. Its form lies over another that a wider search found at its site. Its form is of a sort that in HSE06 is almost never as stable as charge +1, except in Ga-rich films with no In. Its form relaxes to another structure in HSE06.", "r²SCAN": -0.26, "HSE06": -0.29}, {"member": "cell 1, site 97, In 34 (5 O)", "note": "Its form is shallow in r²SCAN, and may ionise in a larger cell. Its form lies over another that a wider search found at its site. Its form is of a sort that in HSE06 is almost never as stable as charge +1, except in Ga-rich films with no In. Its form relaxes to another structure in HSE06.", "r²SCAN": -0.01, "LAK": -0.03, "HSE06": -0.03}, {"member": "cell 2, site 93, In 11 (3 O and 1 H)", "note": "Its form is shallow in r²SCAN, and may ionise in a larger cell. Its form is of a sort that in HSE06 is almost never as stable as charge +1, except in Ga-rich films with no In.", "r²SCAN": -0.09, "LAK": -0.07, "HSE06": -0.13}, {"member": "cell 2, site 93, In 15 (5 O)", "note": "Its form is shallow in r²SCAN, and may ionise in a larger cell. Its form is of a sort that in HSE06 is almost never as stable as charge +1, except in Ga-rich films with no In.", "r²SCAN": -0.52, "LAK": -0.58, "HSE06": -0.59}, {"member": "cell 3, site 139, In 2 (4 O)", "note": "Its form is shallow in r²SCAN, and may ionise in a larger cell. Its form lies over another that a wider search found at its site. Its form is of a sort that in HSE06 is almost never as stable as charge +1, except in Ga-rich films with no In.", "r²SCAN": -0.57, "LAK": -0.65, "HSE06": -0.7}, {"member": "cell 3, site 90, In 34 (4 O and 1 H)", "note": "Its form is shallow in r²SCAN, and may ionise in a larger cell. Its form is of a sort that in HSE06 is almost never as stable as charge +1, except in Ga-rich films with no In.", "r²SCAN": 0.03, "LAK": -0.01, "HSE06": -0.03}, {"member": "cell 4, site 109, In 2 (4 O)", "note": "Its form is shallow in r²SCAN, and may ionise in a larger cell. Its form is of a sort that in HSE06 is almost never as stable as charge +1, except in Ga-rich films with no In.", "r²SCAN": -0.1, "LAK": -0.14, "HSE06": -0.14}, {"member": "cell 4, site 109, In 32 (3 O and 1 H)", "note": "Its form is shallow in r²SCAN, and may ionise in a larger cell. Its form is of a sort that in HSE06 is almost never as stable as charge +1, except in Ga-rich films with no In.", "r²SCAN": -0.34, "LAK": -0.34, "HSE06": -0.41}, {"member": "cell 5, site 105, In 20 (4 O)", "note": "Its form is shallow in r²SCAN, and may ionise in a larger cell. Its form is of a sort that in HSE06 is almost never as stable as charge +1, except in Ga-rich films with no In.", "r²SCAN": -0.68, "LAK": -0.75, "HSE06": -0.76}, {"member": "cell 5, site 127, In 2 (5 O)", "note": "Its form is shallow in r²SCAN, and may ionise in a larger cell. Its form is of a sort that in HSE06 is almost never as stable as charge +1, except in Ga-rich films with no In.", "r²SCAN": -0.73, "LAK": -0.8, "HSE06": -0.89}, {"member": "cell 6, site 132, from a later search, In 31 (4 O)", "note": "Its form is shallow in r²SCAN, and may ionise in a larger cell. Its form is of a sort that in HSE06 is almost never as stable as charge +1, except in Ga-rich films with no In.", "r²SCAN": -0.58, "LAK": -0.55, "HSE06": -0.64}, {"member": "cell 6, site 148, In 0 (4 O)", "note": "Its form is of a sort that in HSE06 is almost never as stable as charge +1, except in Ga-rich films with no In.", "r²SCAN": -0.08, "LAK": -0.07, "HSE06": -0.11}, {"member": "cell 6, site 82, In 28 (4 O)", "note": "Its form is shallow in r²SCAN, and may ionise in a larger cell. Its form is of a sort that in HSE06 is almost never as stable as charge +1, except in Ga-rich films with no In.", "r²SCAN": -0.51, "LAK": -0.52, "HSE06": -0.57}, {"member": "cell 7, site 131, In 34 (5 O)", "note": "Its form is shallow in r²SCAN, and may ionise in a larger cell. Its form lies over another that a wider search found at its site. Its form is of a sort that in HSE06 is almost never as stable as charge +1, except in Ga-rich films with no In.", "r²SCAN": -0.68, "LAK": -0.74, "HSE06": -0.82}, {"member": "cell 7, site 131, from a later search, In 5 (4 O)", "note": "Its form is shallow in r²SCAN, and may ionise in a larger cell. Its form lies over another that a wider search found at its site. Its form is of a sort that in HSE06 is almost never as stable as charge +1, except in Ga-rich films with no In.", "r²SCAN": -0.48, "LAK": -0.48, "HSE06": -0.54}, {"member": "cell 7, site 147, In 21 (3 O)", "note": "Its form is shallow in r²SCAN, and may ionise in a larger cell. Its form lies over another that a wider search found at its site. Its form is of a sort that in HSE06 is almost never as stable as charge +1, except in Ga-rich films with no In.", "r²SCAN": -0.86, "LAK": -0.9, "HSE06": -0.95}, {"member": "cell 7, site 151, In 15 (4 O)", "note": "Its form is shallow in r²SCAN, and may ionise in a larger cell. Its form lies over another that a wider search found at its site. Its form is of a sort that in HSE06 is almost never as stable as charge +1, except in Ga-rich films with no In.", "r²SCAN": -0.63, "LAK": -0.65, "HSE06": -0.74}, {"member": "cell 7, site 151, from a later search, In 23 (4 O and 1 H)", "note": "Its form is shallow in r²SCAN, and may ionise in a larger cell. Its form is of a sort that in HSE06 is almost never as stable as charge +1, except in Ga-rich films with no In.", "r²SCAN": -0.61, "LAK": -0.62, "HSE06": -0.67}]}, {"quantity": "the O 1s shift of the most changed O within 4 Å at charge −1 (with two electrons trapped on metals), with the hole, in eV", "methods_and_checks": ["Plane-wave PAW DFT in VASP 6.6.1, with the potentials In_d, Ga_d_GW, Zn, O and H, at 450 eV, in a periodic amorphous cell of about 72 metal atoms, made self-consistent at the one k-point (¼, ¼, ¼). Each run begins with a rough one in PBEsol, which in a charged cell gives a BRMIX warning, as it starts from neutral atoms. Every run is a single point at a structure that r²SCAN relaxed in our DFT code, in a cell that a learned potential had quenched. A defect's structure is a minimum from a search about one site. It needn't be the lowest there, nor its charge the stable one. The cell has one defect for about 100 O, and a uniform background cancels any charge. Its O are matched to the perfect film's by the least movement, which also names any vacant site, and a distance from the defect is from the nearest of that site and its H. r²SCAN and LAK are meta-GGAs, and HSE06 is a screened hybrid. A shift is a core electron's binding energy, as XPS sees it, less its element's mean in the perfect cell. An initial-state shift has no hole, and is that of the depth of r²SCAN's 1s level, for the metals too. A shift with the hole comes from the cost in total energy of taking an electron from one atom's O 1s, In 3d, Ga 2p or Zn 2p shell and out of the cell, while the valence electrons relax, without spin, and the atoms and the other core electrons are held. That cost less the 1s level's depth is set against its mean over eight O, or two atoms of that metal, drawn at random from the perfect cell, and the difference is added to the initial-state shift. A defect's cell is aligned with the perfect one on the levels of the half of the atoms that lie furthest from the defect. The atoms described are any hydroxyl's O, the nearest metal to any H on metal and, where electrons are trapped, the nearby metal or pair of metals whose spheres gain most s electrons in r²SCAN. Beside an H, those must also match the metals that hold the electrons in our DFT code. If that leaves no O or no metal, the most changed one is added, which is that within 4 Å whose 1s level the defect moves most, up or down. In, Ga and Zn count as bonded to O within 2.65, 2.35 and 2.5 Å, and to H within 2.45, 2.2 and 2.25, and H to O within 1.3. An initial-state shift can have the wrong sign beside a defect: in our first 450 or so defects, r²SCAN's hole added 0.4 to 1.0 eV at a hydroxyl, and took 0.3 to 1.0 eV from a metal with trapped electrons, 0.2 ± 0.1 from a hydride's metal and 0.1 ± 0.2 from an O beside a vacancy. Beside a charged defect that was alone, with no free carriers, the shifts would be roughly 0.2 eV higher for each positive charge and lower for each negative one, which can be 100% of them, and that isn't added. The few drawn atoms leave the zero of the shifts with a hole unsure by about 0.04 eV, or 8% of a shift of 0.5 eV. In five defects' cells, a cutoff of 600 eV or four k-points moved r²SCAN's shifts by at most 0.01 eV, or 2% of their mean size. Between gases, such shifts were within about 5% of those of PySCF with all electrons, though each metal had only two or three gases. No larger cell was tried, and no second code has repeated a film. Against hydroxyls' measured O 1s shifts in eight crystalline hydroxides and oxyhydroxides, r²SCAN's were 14% (0.16 eV) off on average, mostly too small, which passes our bar of 25%. LAK's and HSE06's were 12% off. In amorphous InGaZnO₄, ZnGa₂O₄ and ZnAl₂O₄, seven separations of O 1s from a metal's line, less the same in that metal's own oxide, were 92% (0.23 eV) off in r²SCAN, which misses that bar, though the sources themselves scatter by 0.1 to 0.3 eV. The shifts of metal–metal bonds in GaSe and InSe had the right sign and were 33% too small, but are too few for a test. No shift at a vacancy or a hydride was checked."], "members": [{"member": "cell 1, site 74, O 91 (In2Zn2)", "note": "Its form is shallow in r²SCAN, and may ionise in a larger cell. Its form is of a sort that in HSE06 is almost never as stable as charge +1, except in Ga-rich films with no In. Its form relaxes to another structure in HSE06.", "r²SCAN": -0.08, "LAK": -0.11, "HSE06": -0.09}, {"member": "cell 1, site 87, O 149 (In2Zn)", "note": "Its form is shallow in r²SCAN, and may ionise in a larger cell. Its form lies over another that a wider search found at its site. Its form is of a sort that in HSE06 is almost never as stable as charge +1, except in Ga-rich films with no In.", "r²SCAN": -0.57, "LAK": -0.6, "HSE06": -0.57}, {"member": "cell 1, site 97, O 102 (In2Zn2)", "note": "Its form is shallow in r²SCAN, and may ionise in a larger cell. Its form lies over another that a wider search found at its site. Its form is of a sort that in HSE06 is almost never as stable as charge +1, except in Ga-rich films with no In. Its form relaxes to another structure in HSE06.", "r²SCAN": 0.07, "LAK": 0.06, "HSE06": 0.05}, {"member": "cell 2, site 93, O 127 (In2Zn2)", "note": "Its form is shallow in r²SCAN, and may ionise in a larger cell. Its form is of a sort that in HSE06 is almost never as stable as charge +1, except in Ga-rich films with no In.", "r²SCAN": 0.16, "LAK": 0.13, "HSE06": 0.14}, {"member": "cell 3, site 139, O 109 (InZn3)", "note": "Its form is shallow in r²SCAN, and may ionise in a larger cell. Its form lies over another that a wider search found at its site. Its form is of a sort that in HSE06 is almost never as stable as charge +1, except in Ga-rich films with no In.", "r²SCAN": -1.43, "LAK": -1.5, "HSE06": -1.53}, {"member": "cell 3, site 90, O 113 (InZn4)", "note": "Its form is shallow in r²SCAN, and may ionise in a larger cell. Its form is of a sort that in HSE06 is almost never as stable as charge +1, except in Ga-rich films with no In.", "r²SCAN": -0.26}, {"member": "cell 4, site 109, O 147 (In2Zn2)", "note": "Its form is shallow in r²SCAN, and may ionise in a larger cell. Its form is of a sort that in HSE06 is almost never as stable as charge +1, except in Ga-rich films with no In.", "r²SCAN": -0.73, "LAK": -0.74, "HSE06": -0.78}, {"member": "cell 5, site 105, O 79 (In2Zn2)", "note": "Its form is shallow in r²SCAN, and may ionise in a larger cell. Its form is of a sort that in HSE06 is almost never as stable as charge +1, except in Ga-rich films with no In.", "r²SCAN": -0.43, "LAK": -0.46, "HSE06": -0.49}, {"member": "cell 5, site 127, O 149 (InZn3)", "note": "Its form is shallow in r²SCAN, and may ionise in a larger cell. Its form is of a sort that in HSE06 is almost never as stable as charge +1, except in Ga-rich films with no In.", "r²SCAN": -0.34, "LAK": -0.37, "HSE06": -0.36}, {"member": "cell 6, site 132, O 109 (InZn3)", "note": "Its form is shallow in r²SCAN, and may ionise in a larger cell. Its form lies over another that a wider search found at its site. Its form is of a sort that in HSE06 is almost never as stable as charge +1, except in Ga-rich films with no In.", "r²SCAN": -0.03, "LAK": -0.03, "HSE06": -0.07}, {"member": "cell 6, site 132, from a later search, O 149 (InZn3)", "note": "Its form is shallow in r²SCAN, and may ionise in a larger cell. Its form is of a sort that in HSE06 is almost never as stable as charge +1, except in Ga-rich films with no In.", "LAK": -0.28, "HSE06": -0.29}, {"member": "cell 6, site 148, O 98 (In2Zn2)", "note": "Its form is of a sort that in HSE06 is almost never as stable as charge +1, except in Ga-rich films with no In.", "r²SCAN": -0.53, "LAK": -0.54, "HSE06": -0.55}, {"member": "cell 6, site 82, O 157 (In3Zn)", "note": "Its form is shallow in r²SCAN, and may ionise in a larger cell. Its form is of a sort that in HSE06 is almost never as stable as charge +1, except in Ga-rich films with no In.", "r²SCAN": -0.33, "HSE06": -0.37}, {"member": "cell 7, site 131, O 86 (In2Zn)", "note": "Its form is shallow in r²SCAN, and may ionise in a larger cell. Its form lies over another that a wider search found at its site. Its form is of a sort that in HSE06 is almost never as stable as charge +1, except in Ga-rich films with no In.", "r²SCAN": -0.41, "LAK": -0.44, "HSE06": -0.48}, {"member": "cell 7, site 131, from a later search, O 145 (In2Zn2)", "note": "Its form is shallow in r²SCAN, and may ionise in a larger cell. Its form lies over another that a wider search found at its site. Its form is of a sort that in HSE06 is almost never as stable as charge +1, except in Ga-rich films with no In.", "r²SCAN": -1.07, "LAK": -1.11, "HSE06": -1.11}, {"member": "cell 7, site 147, O 127 (In2Zn2)", "note": "Its form is shallow in r²SCAN, and may ionise in a larger cell. Its form lies over another that a wider search found at its site. Its form is of a sort that in HSE06 is almost never as stable as charge +1, except in Ga-rich films with no In.", "r²SCAN": 0.01, "LAK": 0.0, "HSE06": -0.03}, {"member": "cell 7, site 151, O 74 (In3Zn)", "note": "Its form is shallow in r²SCAN, and may ionise in a larger cell. Its form lies over another that a wider search found at its site. Its form is of a sort that in HSE06 is almost never as stable as charge +1, except in Ga-rich films with no In."}, {"member": "cell 7, site 151, from a later search, O 105 (In3Zn)", "note": "Its form is shallow in r²SCAN, and may ionise in a larger cell. Its form is of a sort that in HSE06 is almost never as stable as charge +1, except in Ga-rich films with no In.", "r²SCAN": -0.2, "LAK": -0.21, "HSE06": -0.24}]}, {"quantity": "the O 1s shift of the most changed O within 4 Å at charge +1, with the hole, in eV", "methods_and_checks": ["Plane-wave PAW DFT in VASP 6.6.1, with the potentials In_d, Ga_d_GW, Zn, O and H, at 450 eV, in a periodic amorphous cell of about 72 metal atoms, made self-consistent at the one k-point (¼, ¼, ¼). Each run begins with a rough one in PBEsol, which in a charged cell gives a BRMIX warning, as it starts from neutral atoms. Every run is a single point at a structure that r²SCAN relaxed in our DFT code, in a cell that a learned potential had quenched. A defect's structure is a minimum from a search about one site. It needn't be the lowest there, nor its charge the stable one. The cell has one defect for about 100 O, and a uniform background cancels any charge. Its O are matched to the perfect film's by the least movement, which also names any vacant site, and a distance from the defect is from the nearest of that site and its H. r²SCAN and LAK are meta-GGAs, and HSE06 is a screened hybrid. A shift is a core electron's binding energy, as XPS sees it, less its element's mean in the perfect cell. An initial-state shift has no hole, and is that of the depth of r²SCAN's 1s level, for the metals too. A shift with the hole comes from the cost in total energy of taking an electron from one atom's O 1s, In 3d, Ga 2p or Zn 2p shell and out of the cell, while the valence electrons relax, without spin, and the atoms and the other core electrons are held. That cost less the 1s level's depth is set against its mean over eight O, or two atoms of that metal, drawn at random from the perfect cell, and the difference is added to the initial-state shift. A defect's cell is aligned with the perfect one on the levels of the half of the atoms that lie furthest from the defect. The atoms described are any hydroxyl's O, the nearest metal to any H on metal and, where electrons are trapped, the nearby metal or pair of metals whose spheres gain most s electrons in r²SCAN. Beside an H, those must also match the metals that hold the electrons in our DFT code. If that leaves no O or no metal, the most changed one is added, which is that within 4 Å whose 1s level the defect moves most, up or down. In, Ga and Zn count as bonded to O within 2.65, 2.35 and 2.5 Å, and to H within 2.45, 2.2 and 2.25, and H to O within 1.3. An initial-state shift can have the wrong sign beside a defect: in our first 450 or so defects, r²SCAN's hole added 0.4 to 1.0 eV at a hydroxyl, and took 0.3 to 1.0 eV from a metal with trapped electrons, 0.2 ± 0.1 from a hydride's metal and 0.1 ± 0.2 from an O beside a vacancy. Beside a charged defect that was alone, with no free carriers, the shifts would be roughly 0.2 eV higher for each positive charge and lower for each negative one, which can be 100% of them, and that isn't added. The few drawn atoms leave the zero of the shifts with a hole unsure by about 0.04 eV, or 8% of a shift of 0.5 eV. In five defects' cells, a cutoff of 600 eV or four k-points moved r²SCAN's shifts by at most 0.01 eV, or 2% of their mean size. Between gases, such shifts were within about 5% of those of PySCF with all electrons, though each metal had only two or three gases. No larger cell was tried, and no second code has repeated a film. Against hydroxyls' measured O 1s shifts in eight crystalline hydroxides and oxyhydroxides, r²SCAN's were 14% (0.16 eV) off on average, mostly too small, which passes our bar of 25%. LAK's and HSE06's were 12% off. In amorphous InGaZnO₄, ZnGa₂O₄ and ZnAl₂O₄, seven separations of O 1s from a metal's line, less the same in that metal's own oxide, were 92% (0.23 eV) off in r²SCAN, which misses that bar, though the sources themselves scatter by 0.1 to 0.3 eV. The shifts of metal–metal bonds in GaSe and InSe had the right sign and were 33% too small, but are too few for a test. No shift at a vacancy or a hydride was checked."], "members": [{"member": "cell 1, site 74, O 91 (In2Zn2)", "r²SCAN": -0.14, "LAK": -0.18, "HSE06": -0.16}, {"member": "cell 1, site 87, O 149 (In3Zn)", "r²SCAN": 0.18, "LAK": 0.2}, {"member": "cell 1, site 97, O 78 (In3)", "r²SCAN": -0.3, "LAK": -0.29, "HSE06": -0.28}, {"member": "cell 2, site 135, O 74 (In3)", "r²SCAN": -0.03, "LAK": -0.01, "HSE06": -0.02}, {"member": "cell 2, site 75, O 77 (In2Zn2)"}, {"member": "cell 2, site 93, O 121 (InZn3)", "r²SCAN": 0.21, "LAK": 0.19, "HSE06": 0.19}, {"member": "cell 3, site 123, O 82 (In2Zn2)", "r²SCAN": -0.2, "LAK": -0.22, "HSE06": -0.2}, {"member": "cell 3, site 139, O 111 (In3Zn)", "r²SCAN": 0.29, "HSE06": 0.34}, {"member": "cell 3, site 90, O 113 (InZn2)", "r²SCAN": -0.44, "LAK": -0.46, "HSE06": -0.46}, {"member": "cell 4, site 109, O 88 (In3Zn)", "note": "Its form leaves a lasting rearrangement of the film.", "r²SCAN": 0.19, "LAK": 0.19, "HSE06": 0.22}, {"note": "Its form lies over another that a wider search found at its site.", "r²SCAN": 0.08, "LAK": 0.07, "HSE06": 0.09}, {"note": "Its form leaves a lasting rearrangement of the film."}, {"member": "cell 5, site 105, O 92 (In3Zn)", "note": "Its form relaxes to another structure in HSE06.", "r²SCAN": 0.13, "LAK": 0.14, "HSE06": 0.14}, {"member": "cell 5, site 127, O 151 (InZn2)", "r²SCAN": -0.08, "LAK": -0.07, "HSE06": -0.08}, {"member": "cell 5, site 97, O 130 (In3Zn)", "r²SCAN": 0.38, "LAK": 0.39, "HSE06": 0.39}, {"member": "cell 6, site 132, O 134 (InZn3)", "note": "Its form leaves a lasting rearrangement of the film.", "r²SCAN": 0.09, "LAK": 0.08, "HSE06": 0.08}, {"member": "cell 6, site 148, O 105 (In2Zn2)"}, {"member": "cell 6, site 82, O 122 (In2Zn2)", "note": "Its form leaves a lasting rearrangement of the film.", "r²SCAN": -0.2, "LAK": -0.2, "HSE06": -0.21}, {"member": "cell 7, site 131, O 109 (In3Zn)", "r²SCAN": 0.2, "LAK": 0.19, "HSE06": 0.21}, {"member": "cell 7, site 147, O 127 (In2Zn2)", "r²SCAN": 0.09, "LAK": 0.08, "HSE06": 0.07}, {"member": "cell 7, site 151, O 84 (InZn3)", "note": "Its form leaves a lasting rearrangement of the film.", "LAK": 0.14, "HSE06": 0.14}]}, {"quantity": "the Zn 2p shift of the nearest metal to an H on metal at charge −1 (with two electrons trapped on metals), with the hole, in eV", "methods_and_checks": ["Plane-wave PAW DFT in VASP 6.6.1, with the potentials In_d, Ga_d_GW, Zn, O and H, at 450 eV, in a periodic amorphous cell of about 72 metal atoms, made self-consistent at the one k-point (¼, ¼, ¼). Each run begins with a rough one in PBEsol, which in a charged cell gives a BRMIX warning, as it starts from neutral atoms. Every run is a single point at a structure that r²SCAN relaxed in our DFT code, in a cell that a learned potential had quenched. A defect's structure is a minimum from a search about one site. It needn't be the lowest there, nor its charge the stable one. The cell has one defect for about 100 O, and a uniform background cancels any charge. Its O are matched to the perfect film's by the least movement, which also names any vacant site, and a distance from the defect is from the nearest of that site and its H. r²SCAN and LAK are meta-GGAs, and HSE06 is a screened hybrid. A shift is a core electron's binding energy, as XPS sees it, less its element's mean in the perfect cell. An initial-state shift has no hole, and is that of the depth of r²SCAN's 1s level, for the metals too. A shift with the hole comes from the cost in total energy of taking an electron from one atom's O 1s, In 3d, Ga 2p or Zn 2p shell and out of the cell, while the valence electrons relax, without spin, and the atoms and the other core electrons are held. That cost less the 1s level's depth is set against its mean over eight O, or two atoms of that metal, drawn at random from the perfect cell, and the difference is added to the initial-state shift. A defect's cell is aligned with the perfect one on the levels of the half of the atoms that lie furthest from the defect. The atoms described are any hydroxyl's O, the nearest metal to any H on metal and, where electrons are trapped, the nearby metal or pair of metals whose spheres gain most s electrons in r²SCAN. Beside an H, those must also match the metals that hold the electrons in our DFT code. If that leaves no O or no metal, the most changed one is added, which is that within 4 Å whose 1s level the defect moves most, up or down. In, Ga and Zn count as bonded to O within 2.65, 2.35 and 2.5 Å, and to H within 2.45, 2.2 and 2.25, and H to O within 1.3. An initial-state shift can have the wrong sign beside a defect: in our first 450 or so defects, r²SCAN's hole added 0.4 to 1.0 eV at a hydroxyl, and took 0.3 to 1.0 eV from a metal with trapped electrons, 0.2 ± 0.1 from a hydride's metal and 0.1 ± 0.2 from an O beside a vacancy. Beside a charged defect that was alone, with no free carriers, the shifts would be roughly 0.2 eV higher for each positive charge and lower for each negative one, which can be 100% of them, and that isn't added. The few drawn atoms leave the zero of the shifts with a hole unsure by about 0.04 eV, or 8% of a shift of 0.5 eV. In five defects' cells, a cutoff of 600 eV or four k-points moved r²SCAN's shifts by at most 0.01 eV, or 2% of their mean size. Between gases, such shifts were within about 5% of those of PySCF with all electrons, though each metal had only two or three gases. No larger cell was tried, and no second code has repeated a film. Against hydroxyls' measured O 1s shifts in eight crystalline hydroxides and oxyhydroxides, r²SCAN's were 14% (0.16 eV) off on average, mostly too small, which passes our bar of 25%. LAK's and HSE06's were 12% off. In amorphous InGaZnO₄, ZnGa₂O₄ and ZnAl₂O₄, seven separations of O 1s from a metal's line, less the same in that metal's own oxide, were 92% (0.23 eV) off in r²SCAN, which misses that bar, though the sources themselves scatter by 0.1 to 0.3 eV. The shifts of metal–metal bonds in GaSe and InSe had the right sign and were 33% too small, but are too few for a test. No shift at a vacancy or a hydride was checked."], "members": [{"member": "cell 1, site 87, Zn 63 (3 O and 1 H)", "note": "Its form is shallow in r²SCAN, and may ionise in a larger cell. Its form lies over another that a wider search found at its site. Its form is of a sort that in HSE06 is almost never as stable as charge +1, except in Ga-rich films with no In.", "r²SCAN": -0.4, "LAK": -0.44, "HSE06": -0.45}, {"member": "cell 1, site 97, Zn 57 (3 O and 1 H)", "note": "Its form is shallow in r²SCAN, and may ionise in a larger cell. Its form lies over another that a wider search found at its site. Its form is of a sort that in HSE06 is almost never as stable as charge +1, except in Ga-rich films with no In. Its form relaxes to another structure in HSE06.", "LAK": 0.33, "HSE06": 0.3}, {"member": "cell 2, site 93, Zn 52 (3 O and 1 H)", "note": "Its form is shallow in r²SCAN, and may ionise in a larger cell. Its form is of a sort that in HSE06 is almost never as stable as charge +1, except in Ga-rich films with no In.", "r²SCAN": 0.33, "LAK": 0.29, "HSE06": 0.28}, {"member": "cell 3, site 139, Zn 37 (4 O and 1 H)", "note": "Its form is shallow in r²SCAN, and may ionise in a larger cell. Its form lies over another that a wider search found at its site. Its form is of a sort that in HSE06 is almost never as stable as charge +1, except in Ga-rich films with no In.", "r²SCAN": -0.22, "HSE06": -0.26}, {"member": "cell 3, site 90, Zn 46 (3 O and 1 H)", "note": "Its form is shallow in r²SCAN, and may ionise in a larger cell. Its form is of a sort that in HSE06 is almost never as stable as charge +1, except in Ga-rich films with no In.", "r²SCAN": -0.1, "LAK": -0.17, "HSE06": -0.12}, {"member": "cell 5, site 105, Zn 54 (3 O and 1 H)", "note": "Its form is shallow in r²SCAN, and may ionise in a larger cell. Its form is of a sort that in HSE06 is almost never as stable as charge +1, except in Ga-rich films with no In.", "r²SCAN": 0.24}, {"member": "cell 5, site 127, Zn 51 (3 O and 1 H)", "note": "Its form is shallow in r²SCAN, and may ionise in a larger cell. Its form is of a sort that in HSE06 is almost never as stable as charge +1, except in Ga-rich films with no In.", "r²SCAN": 0.22, "LAK": 0.18, "HSE06": 0.16}, {"member": "cell 6, site 132, from a later search, Zn 46 (4 O and 1 H)", "note": "Its form is shallow in r²SCAN, and may ionise in a larger cell. Its form is of a sort that in HSE06 is almost never as stable as charge +1, except in Ga-rich films with no In.", "r²SCAN": 0.06, "LAK": 0.03, "HSE06": 0.03}, {"member": "cell 6, site 148, Zn 43 (3 O and 1 H)", "note": "Its form is of a sort that in HSE06 is almost never as stable as charge +1, except in Ga-rich films with no In.", "r²SCAN": 0.38, "LAK": 0.34}, {"member": "cell 7, site 147, Zn 52 (3 O and 1 H)", "note": "Its form is shallow in r²SCAN, and may ionise in a larger cell. Its form lies over another that a wider search found at its site. Its form is of a sort that in HSE06 is almost never as stable as charge +1, except in Ga-rich films with no In.", "r²SCAN": 0.4, "LAK": 0.36, "HSE06": 0.39}, {"member": "cell 7, site 151, Zn 59 (3 O and 1 H)", "note": "Its form is shallow in r²SCAN, and may ionise in a larger cell. Its form lies over another that a wider search found at its site. Its form is of a sort that in HSE06 is almost never as stable as charge +1, except in Ga-rich films with no In.", "r²SCAN": 0.17, "LAK": 0.1, "HSE06": 0.12}, {"member": "cell 7, site 151, from a later search, Zn 59 (2 O and 1 H)", "note": "Its form is shallow in r²SCAN, and may ionise in a larger cell. Its form is of a sort that in HSE06 is almost never as stable as charge +1, except in Ga-rich films with no In.", "r²SCAN": 0.62, "LAK": 0.61, "HSE06": 0.58}]}, {"quantity": "the Zn 2p shift of the nearest metal to an H on metal at charge +1, with the hole, in eV", "methods_and_checks": ["Plane-wave PAW DFT in VASP 6.6.1, with the potentials In_d, Ga_d_GW, Zn, O and H, at 450 eV, in a periodic amorphous cell of about 72 metal atoms, made self-consistent at the one k-point (¼, ¼, ¼). Each run begins with a rough one in PBEsol, which in a charged cell gives a BRMIX warning, as it starts from neutral atoms. Every run is a single point at a structure that r²SCAN relaxed in our DFT code, in a cell that a learned potential had quenched. A defect's structure is a minimum from a search about one site. It needn't be the lowest there, nor its charge the stable one. The cell has one defect for about 100 O, and a uniform background cancels any charge. Its O are matched to the perfect film's by the least movement, which also names any vacant site, and a distance from the defect is from the nearest of that site and its H. r²SCAN and LAK are meta-GGAs, and HSE06 is a screened hybrid. A shift is a core electron's binding energy, as XPS sees it, less its element's mean in the perfect cell. An initial-state shift has no hole, and is that of the depth of r²SCAN's 1s level, for the metals too. A shift with the hole comes from the cost in total energy of taking an electron from one atom's O 1s, In 3d, Ga 2p or Zn 2p shell and out of the cell, while the valence electrons relax, without spin, and the atoms and the other core electrons are held. That cost less the 1s level's depth is set against its mean over eight O, or two atoms of that metal, drawn at random from the perfect cell, and the difference is added to the initial-state shift. A defect's cell is aligned with the perfect one on the levels of the half of the atoms that lie furthest from the defect. The atoms described are any hydroxyl's O, the nearest metal to any H on metal and, where electrons are trapped, the nearby metal or pair of metals whose spheres gain most s electrons in r²SCAN. Beside an H, those must also match the metals that hold the electrons in our DFT code. If that leaves no O or no metal, the most changed one is added, which is that within 4 Å whose 1s level the defect moves most, up or down. In, Ga and Zn count as bonded to O within 2.65, 2.35 and 2.5 Å, and to H within 2.45, 2.2 and 2.25, and H to O within 1.3. An initial-state shift can have the wrong sign beside a defect: in our first 450 or so defects, r²SCAN's hole added 0.4 to 1.0 eV at a hydroxyl, and took 0.3 to 1.0 eV from a metal with trapped electrons, 0.2 ± 0.1 from a hydride's metal and 0.1 ± 0.2 from an O beside a vacancy. Beside a charged defect that was alone, with no free carriers, the shifts would be roughly 0.2 eV higher for each positive charge and lower for each negative one, which can be 100% of them, and that isn't added. The few drawn atoms leave the zero of the shifts with a hole unsure by about 0.04 eV, or 8% of a shift of 0.5 eV. In five defects' cells, a cutoff of 600 eV or four k-points moved r²SCAN's shifts by at most 0.01 eV, or 2% of their mean size. Between gases, such shifts were within about 5% of those of PySCF with all electrons, though each metal had only two or three gases. No larger cell was tried, and no second code has repeated a film. Against hydroxyls' measured O 1s shifts in eight crystalline hydroxides and oxyhydroxides, r²SCAN's were 14% (0.16 eV) off on average, mostly too small, which passes our bar of 25%. LAK's and HSE06's were 12% off. In amorphous InGaZnO₄, ZnGa₂O₄ and ZnAl₂O₄, seven separations of O 1s from a metal's line, less the same in that metal's own oxide, were 92% (0.23 eV) off in r²SCAN, which misses that bar, though the sources themselves scatter by 0.1 to 0.3 eV. The shifts of metal–metal bonds in GaSe and InSe had the right sign and were 33% too small, but are too few for a test. No shift at a vacancy or a hydride was checked."], "members": [{"member": "cell 2, site 75, Zn 64 (3 O and 1 H)", "r²SCAN": 0.3, "HSE06": 0.28}, {"member": "cell 2, site 93, Zn 52 (4 O and 1 H)", "r²SCAN": 0.26, "HSE06": 0.24}, {"member": "cell 3, site 123, Zn 62 (3 O and 1 H)", "r²SCAN": 0.46, "LAK": 0.43, "HSE06": 0.47}, {"member": "cell 3, site 139, Zn 37 (3 O and 1 H)", "LAK": 0.3}, {"member": "cell 3, site 90, Zn 64 (3 O and 1 H)", "r²SCAN": 0.1, "LAK": 0.06, "HSE06": 0.12}, {"note": "Its form leaves a lasting rearrangement of the film."}, {"member": "cell 5, site 105, Zn 69 (3 O and 1 H)", "note": "Its form relaxes to another structure in HSE06.", "LAK": 0.28, "HSE06": 0.36}, {"member": "cell 5, site 127, Zn 51 (3 O and 1 H)", "r²SCAN": 0.44, "LAK": 0.4, "HSE06": 0.44}, {"member": "cell 5, site 97, Zn 47 (3 O and 1 H)", "r²SCAN": 0.16, "LAK": 0.19, "HSE06": 0.13}, {"member": "cell 6, site 132, Zn 63 (3 O and 1 H)", "note": "Its form leaves a lasting rearrangement of the film.", "r²SCAN": 0.24, "LAK": 0.17}, {"member": "cell 6, site 148, Zn 40 (3 O and 1 H)", "r²SCAN": 0.41, "LAK": 0.37, "HSE06": 0.39}, {"member": "cell 7, site 131, Zn 40 (3 O and 1 H)", "r²SCAN": 0.5, "LAK": 0.46, "HSE06": 0.5}, {"member": "cell 7, site 147, Zn 37 (3 O and 1 H)", "r²SCAN": 1.01, "LAK": 0.99, "HSE06": 1.05}, {"member": "cell 7, site 151, Zn 47 (3 O and 1 H)", "note": "Its form leaves a lasting rearrangement of the film.", "r²SCAN": 0.19, "LAK": 0.16, "HSE06": 0.19}]}, {"quantity": "the Zn 2p shift of a metal with a share of the trapped electrons at charge −1 (with two electrons trapped on metals), with the hole, in eV", "methods_and_checks": ["Plane-wave PAW DFT in VASP 6.6.1, with the potentials In_d, Ga_d_GW, Zn, O and H, at 450 eV, in a periodic amorphous cell of about 72 metal atoms, made self-consistent at the one k-point (¼, ¼, ¼). Each run begins with a rough one in PBEsol, which in a charged cell gives a BRMIX warning, as it starts from neutral atoms. Every run is a single point at a structure that r²SCAN relaxed in our DFT code, in a cell that a learned potential had quenched. A defect's structure is a minimum from a search about one site. It needn't be the lowest there, nor its charge the stable one. The cell has one defect for about 100 O, and a uniform background cancels any charge. Its O are matched to the perfect film's by the least movement, which also names any vacant site, and a distance from the defect is from the nearest of that site and its H. r²SCAN and LAK are meta-GGAs, and HSE06 is a screened hybrid. A shift is a core electron's binding energy, as XPS sees it, less its element's mean in the perfect cell. An initial-state shift has no hole, and is that of the depth of r²SCAN's 1s level, for the metals too. A shift with the hole comes from the cost in total energy of taking an electron from one atom's O 1s, In 3d, Ga 2p or Zn 2p shell and out of the cell, while the valence electrons relax, without spin, and the atoms and the other core electrons are held. That cost less the 1s level's depth is set against its mean over eight O, or two atoms of that metal, drawn at random from the perfect cell, and the difference is added to the initial-state shift. A defect's cell is aligned with the perfect one on the levels of the half of the atoms that lie furthest from the defect. The atoms described are any hydroxyl's O, the nearest metal to any H on metal and, where electrons are trapped, the nearby metal or pair of metals whose spheres gain most s electrons in r²SCAN. Beside an H, those must also match the metals that hold the electrons in our DFT code. If that leaves no O or no metal, the most changed one is added, which is that within 4 Å whose 1s level the defect moves most, up or down. In, Ga and Zn count as bonded to O within 2.65, 2.35 and 2.5 Å, and to H within 2.45, 2.2 and 2.25, and H to O within 1.3. An initial-state shift can have the wrong sign beside a defect: in our first 450 or so defects, r²SCAN's hole added 0.4 to 1.0 eV at a hydroxyl, and took 0.3 to 1.0 eV from a metal with trapped electrons, 0.2 ± 0.1 from a hydride's metal and 0.1 ± 0.2 from an O beside a vacancy. Beside a charged defect that was alone, with no free carriers, the shifts would be roughly 0.2 eV higher for each positive charge and lower for each negative one, which can be 100% of them, and that isn't added. The few drawn atoms leave the zero of the shifts with a hole unsure by about 0.04 eV, or 8% of a shift of 0.5 eV. In five defects' cells, a cutoff of 600 eV or four k-points moved r²SCAN's shifts by at most 0.01 eV, or 2% of their mean size. Between gases, such shifts were within about 5% of those of PySCF with all electrons, though each metal had only two or three gases. No larger cell was tried, and no second code has repeated a film. Against hydroxyls' measured O 1s shifts in eight crystalline hydroxides and oxyhydroxides, r²SCAN's were 14% (0.16 eV) off on average, mostly too small, which passes our bar of 25%. LAK's and HSE06's were 12% off. In amorphous InGaZnO₄, ZnGa₂O₄ and ZnAl₂O₄, seven separations of O 1s from a metal's line, less the same in that metal's own oxide, were 92% (0.23 eV) off in r²SCAN, which misses that bar, though the sources themselves scatter by 0.1 to 0.3 eV. The shifts of metal–metal bonds in GaSe and InSe had the right sign and were 33% too small, but are too few for a test. No shift at a vacancy or a hydride was checked."], "members": [{"member": "cell 3, site 90, Zn 66 (3 O)", "note": "Its form is shallow in r²SCAN, and may ionise in a larger cell. Its form is of a sort that in HSE06 is almost never as stable as charge +1, except in Ga-rich films with no In.", "r²SCAN": -0.08, "LAK": -0.16, "HSE06": -0.1}, {"member": "cell 5, site 127, Zn 55 (2 O and 1 H)", "note": "Its form is shallow in r²SCAN, and may ionise in a larger cell. Its form is of a sort that in HSE06 is almost never as stable as charge +1, except in Ga-rich films with no In.", "r²SCAN": -0.29, "LAK": -0.4, "HSE06": -0.39}, {"member": "cell 6, site 132, Zn 38 (3 O)", "note": "Its form is shallow in r²SCAN, and may ionise in a larger cell. Its form lies over another that a wider search found at its site. Its form is of a sort that in HSE06 is almost never as stable as charge +1, except in Ga-rich films with no In."}, {"member": "cell 6, site 132, Zn 55 (2 O)", "note": "Its form is shallow in r²SCAN, and may ionise in a larger cell. Its form lies over another that a wider search found at its site. Its form is of a sort that in HSE06 is almost never as stable as charge +1, except in Ga-rich films with no In.", "r²SCAN": 0.55, "LAK": 0.48, "HSE06": 0.48}, {"member": "cell 6, site 148, Zn 40 (3 O)", "note": "Its form is of a sort that in HSE06 is almost never as stable as charge +1, except in Ga-rich films with no In.", "LAK": 0.14, "HSE06": 0.17}, {"member": "cell 7, site 131, from a later search, Zn 40 (2 O and 1 H)", "note": "Its form is shallow in r²SCAN, and may ionise in a larger cell. Its form lies over another that a wider search found at its site. Its form is of a sort that in HSE06 is almost never as stable as charge +1, except in Ga-rich films with no In.", "r²SCAN": 0.39, "LAK": 0.29}, {"member": "cell 7, site 151, from a later search, Zn 47 (3 O)", "note": "Its form is shallow in r²SCAN, and may ionise in a larger cell. Its form is of a sort that in HSE06 is almost never as stable as charge +1, except in Ga-rich films with no In.", "r²SCAN": -0.3, "LAK": -0.39, "HSE06": -0.36}]}]}